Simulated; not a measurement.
{"formula": "AgGa(SeO4)2", "space_group": "P-3", "property": "Bader charges", "method": {"name": "r²SCAN, with Bader's analysis of the density", "program": "our DFT code", "known_error": "In our tests on over 100 crystals, our DFT code's and VASP's mean charges of an element differed by 0.01 e in the median, and by about 0.3 e at most, in perchlorates, where our DFT code's match a calculation with all the electrons."}, "notes": ["Sites are numbered by element in the order of the structure's list, and are given only where an element's atoms differ by 0.05 e or more.", "A Bader charge is not an oxidation state: in a salt it's usually smaller, and in an alloy it also counts how the atoms share the space.", "Our own script averages the atoms' charges, and gives any maximum of the density on a bond between two like atoms of a non-metal or metalloid to those atoms.", "The remaining notes are on the crystal's structure and ground state.", "r²SCAN puts Cu's and Ag's filled d levels too high, so such a compound's gap is typically 0.8 to 1.5 eV too narrow, and can close."], "structure": {"cell": {"a": 4.906, "c": 7.365}, "sites": [["Ag", "1a", 0, 0, 0], ["Ga", "1b", 0, 0, 0.5], ["Se", "2d", "1/3", "2/3", 0.2649], ["O", "2d", "1/3", "2/3", 0.0456], ["O", "6g", 0.0314, 0.3322, 0.3386]], "relaxed_in": "r²SCAN", "starting_structure": "a calculated one from the Alexandria database"}, "values": {"mean_charges_e": {"Ag": 0.77, "Ga": 2.12, "Se": 3.0, "O": -1.11}, "charges_of_unlike_sites_e": {"O1": -1.05, "O2": -1.13}, "mean_basin_volumes_Å3": {"Ag": 19.6, "Ga": 6.7, "Se": 8.0, "O": 13.9}}, "ground_state": {"method": "r²SCAN", "program": "our DFT code", "energy_above_hull_meV_per_atom": 20, "magnetic_order": "none"}, "notes_on_the_results": {"notes": ["The remaining notes are on the crystal's structure and ground state.", "The crystal lies 20 meV per atom above another structure of this formula, one built by analogy with a form of AgGaS₂O₈, in space group C2/m."]}, "run_times": {"this_property": ["Our DFT code, r²SCAN single point with Bader charges (12 atoms, 288 k-points): 18 s on 4 vCPUs (AMD EPYC)."]}}